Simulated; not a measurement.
{"material": "RhBi on Si(001)", "family": "metallic compounds on silicon and germanium", "design": {"semiconductor": "Si", "face": "(001)", "contact": "RhBi"}, "name": "RhBi on Si(001)", "semiconductor": "Si", "semiconductor_face": "(001)", "contact": "RhBi", "contact_structure": "relaxed from COD 9008914", "contact_space_group": "P6_3/mmc", "spin": "none, so any magnetic order is left out", "terminating_element": null, "segregated_element": null, "method": "Periodic cells of alternating semiconductor and contact, each with two interfaces and its own orientation of the contact, which takes the strain. The learned potential PET-MAD chose each cell's endings and arrangement. Our DFT code then relaxed all but the semiconductor's middle in r²SCAN (PAW, 480 eV). A barrier joins r²SCAN's Fermi level to the bulk's HSE06 band edges through the electrostatic potential in that middle, with spin–orbit coupling in the valence edge. It and the interface energy are means of the cell's two interfaces. The interface energy is against the bulk semiconductor and the strained contact, whose strain energy is the learned potential's, at the chemical potentials given, which are in the middle of any range that is left free, and against the pure element for any added atoms. That with no reservoir has each cell at the potentials that favour it least, of those that the two crystals allow. A relaxation has settled once its forces are under 0.12 eV/Å and the next step promises under 0.03 eV, or once they are under 0.35 eV/Å and two steps have gained under 0.03 eV.", "check_against_measurements": {"summary": "This method failed its comparison with measurements on such contacts. Against published barriers of 12 compound contacts on Si and Ge, half of them sputtered nitrides and most with one reading, it was 0.30 eV off (root mean square). The difference between two contacts was 0.36 eV off, which is worse than the 0.26 eV of predicting none, and had the right sign in only 7 of 18 pairs that differ by 0.2 eV or more. Three of the nitrides, including the worst miss, had an amorphous layer at the interface, which the calculation lacks, but it fails without them too. SiGe and interface energies are unchecked. So these values are this method's, and aren't known to be a real contact's.", "properties": {}}, "notes": ["every interface is clean and at 0 K; the search lets the outer 3 to 4 Å of each crystal mix, which for a reactive metal can take up most or all of the contact, as that may be only 11 Å thick", "the search is short and can miss the lowest arrangement, and the barriers have no image lowering or band bending", "the k-mesh is shifted to leave out the zone's centre, so states at a band's very edge aren't sampled; a negative barrier means that the Fermi level lies in the band, and its size is rough", "VASP supplied the band edges' small steps from the k-mesh to the true extrema, and the spin–orbit shift"], "caution": "Some of these results are doubtful; see the notes after them.", "electron_barrier_eV": 0.61, "hole_barrier_eV": 0.51, "hse06_band_gap_eV": 1.12, "interface_energy_J_per_m2": -0.51, "interface_energy_with_no_reservoir_J_per_m2": -0.32, "values_are": "means over the cells", "cells_without_a_result": 0, "barrier_standard_error_eV": 0.1, "barrier_standard_error_is": "from the 0.14 eV by which such a contact's cells usually scatter", "chemical_potentials_against_the_elements_eV": {"Si": 0.0, "Rh": -0.19, "Bi": -0.19}, "cells": [{"contact_face": "(10-10)", "contact_strains_percent": [1.4, -6.9], "area_angstrom2": 88.8, "formula": "Bi24Rh36Si113", "electron_barrier_eV": 0.55, "hole_barrier_eV": 0.57, "interface_energy_J_per_m2": -0.65, "depth_of_the_deepest_atom_whose_bonding_differs_from_the_bulks_angstrom": 4.0, "k_mesh": [4, 2, 1], "largest_force_eV_per_angstrom": 0.105, "relaxation_settled": true, "thickest_mixed_layer_angstrom": 2.5, "contact_atoms": 60, "contact_atoms_over_3.6_angstrom_from_the_semiconductors": 29, "structure_from_the_learned_potential": {"lattice_angstrom": [[7.693, 0.0, 0.0], [0.0, 11.539, 0.0], [1.571, -0.882, 38.382]], "species": ["Bi", "Bi", "Bi", "Bi", "Bi", "Bi", "Bi", "Bi", "Rh", "Rh", "Rh", "Rh", "Si", "Si", "Si", "Si", "Rh", "Si", "Si", "Rh", "Rh", "Rh", "Rh", "Si", "Si", "Si", "Si", "Si", "Si", "Rh", "Si", "Si", "Si", "Si", "Si", "Si", "Si", "Si", "Si", "Si", "Si", "Si", "Si", "Si", "Si", "Si", "Si", "Si", "Si", "Si", "Si", "Si", "Si", "Si", "Si", "Si", "Si", "Si", "Si", "Si", "Si", "Si", "Si", "Si", "Si", "Si", "Si", "Si", "Si", "Si", "Si", "Si", "Si", "Si", "Si", "Si", "Si", "Si", "Si", "Si", "Si", "Si", "Si", "Si", "Si", "Si", "Si", "Si", "Si", "Si", "Si", "Si", "Si", "Si", "Si", "Si", "Si", "Si", "Si", "Si", "Si", "Si", "Si", "Si", "Si", "Si", "Si", "Si", "Si", "Si", "Si", "Si", "Si", "Si", "Si", "Si", "Si", "Si", "Si", "Si", "Rh", "Si", "Si", "Si", "Si", "Si", "Si", "Si", "Rh", "Rh", "Rh", "Rh", "Rh", "Si", "Si", "Si", "Si", "Rh", "Rh", "Rh", "Rh", "Bi", "Bi", "Bi", "Bi", "Bi", "Bi", "Bi", "Bi", "Rh", "Rh", "Rh", "Rh", "Rh", "Rh", "Rh", "Rh", "Bi", "Bi", "Bi", "Bi", "Bi", "Bi", "Bi", "Bi", "Rh", "Rh", "Rh", "Rh", "Rh", "Rh", "Rh", "Rh"], "cartesian_positions_angstrom": [[3.962, 6.637, -16.758], [0.057, 6.718, -16.806], [3.946, 0.712, -16.768], [0.131, 1.08, -16.651], [5.924, 9.511, -15.986], [5.532, 3.747, -15.879], [2.339, 3.584, -15.794], [1.987, 9.458, -15.583], [4.314, 7.894, -14.344], [7.417, 7.894, -14.314], [4.347, 11.425, -14.118], [0.538, 2.01, -13.956], [5.84, 6.21, -13.601], [5.858, 1.495, -13.417], [1.93, 0.146, -13.319], [1.969, 7.596, -13.284], [5.87, 3.84, -13.186], [5.69, 9.673, -13.214], [1.845, 3.9, -13.006], [3.493, 5.694, -12.764], [0.402, 5.778, -12.617], [0.299, 9.83, -12.471], [3.289, 9.52, -12.417], [7.553, 0.506, -11.998], [3.856, 0.244, -11.779], [4.055, 3.641, -11.723], [7.508, 3.713, -11.563], [6.994, 7.738, -11.642], [4.506, 7.644, -11.618], [1.968, 2.013, -11.546], [3.844, 5.71, -10.319], [0.048, 5.848, -10.248], [7.69, 9.586, -10.212], [3.788, 9.689, -10.183], [3.974, 1.912, -10.159], [7.634, 1.899, -10.109], [5.776, 5.744, -8.948], [1.962, 5.817, -8.895], [5.749, 9.662, -8.897], [1.952, 1.917, -8.853], [1.893, 9.593, -8.817], [5.789, 1.912, -8.708], [5.764, 7.687, -7.558], [1.94, 3.881, -7.524], [1.914, 11.529, -7.484], [5.782, 3.893, -7.472], [1.933, 7.682, -7.456], [5.76, 11.505, -7.431], [3.828, -0.004, -6.107], [3.847, 3.854, -6.128], [3.872, 7.693, -6.131], [0.003, -0.0, -6.107], [0.023, 3.852, -6.13], [-0.022, 7.688, -6.141], [3.846, 1.923, -4.76], [3.846, 5.77, -4.76], [3.846, 9.616, -4.76], [0.0, 1.923, -4.76], [0.0, 5.77, -4.76], [0.0, 9.616, -4.76], [5.77, 9.616, -3.4], [5.77, 1.923, -3.4], [5.77, 5.77, -3.4], [1.923, 9.616, -3.4], [1.923, 1.923, -3.4], [1.923, 5.77, -3.4], [5.77, 11.539, -2.04], [5.77, 3.846, -2.04], [5.77, 7.693, -2.04], [1.923, 11.539, -2.04], [1.923, 3.846, -2.04], [1.923, 7.693, -2.04], [0.0, 7.693, -0.68], [0.0, 0.0, -0.68], [0.0, 3.846, -0.68], [3.846, 7.693, -0.68], [3.846, 0.0, -0.68], [3.846, 3.846, -0.68], [0.0, 9.616, 0.68], [0.0, 1.923, 0.68], [0.0, 5.77, 0.68], [3.846, 9.616, 0.68], [3.846, 1.923, 0.68], [3.846, 5.77, 0.68], [1.923, 5.77, 2.04], [1.923, 9.616, 2.04], [1.923, 1.923, 2.04], [5.77, 5.77, 2.04], [5.77, 9.616, 2.04], [5.77, 1.923, 2.04], [1.923, 7.693, 3.4], [1.923, 11.539, 3.4], [1.923, 3.846, 3.4], [5.77, 7.693, 3.4], [5.77, 11.539, 3.4], [5.77, 3.846, 3.4], [3.846, 3.846, 4.76], [3.846, 7.693, 4.76], [3.846, 0.0, 4.76], [0.0, 3.846, 4.76], [0.0, 7.693, 4.76], [0.0, 0.0, 4.76], [3.847, 5.769, 6.158], [3.834, 9.609, 6.102], [3.832, 1.929, 6.099], [7.68, 5.768, 6.186], [7.701, 9.613, 6.104], [7.702, 1.925, 6.101], [5.761, 1.956, 7.418], [5.761, 9.572, 7.425], [1.924, 9.647, 7.476], [1.924, 1.889, 7.471], [1.933, 5.768, 7.572], [5.757, 5.763, 7.582], [5.706, 11.536, 8.665], [1.878, 11.539, 8.878], [5.728, 7.736, 8.908], [5.729, 3.784, 8.903], [1.831, 7.828, 8.949], [1.832, 3.702, 8.946], [2.962, 5.767, 9.777], [7.477, 0.002, 10.152], [3.957, 0.01, 10.205], [3.818, 8.08, 10.252], [3.816, 3.445, 10.245], [7.588, 8.124, 10.313], [7.59, 3.397, 10.305], [1.53, 5.778, 11.465], [1.855, 11.538, 11.388], [7.249, 9.927, 11.822], [7.244, 1.602, 11.835], [4.093, 9.88, 11.83], [4.094, 1.651, 11.861], [1.817, 9.159, 12.134], [1.814, 2.37, 12.123], [5.633, 3.356, 12.237], [5.635, 8.19, 12.268], [3.337, 7.258, 12.495], [3.328, 4.282, 12.465], [0.173, 4.228, 12.558], [0.167, 7.307, 12.58], [5.538, 11.515, 13.822], [5.471, 5.758, 13.976], [1.095, 11.504, 14.087], [1.813, 5.731, 14.362], [3.581, 2.732, 15.034], [3.59, 8.722, 15.073], [7.435, 3.069, 15.202], [7.429, 8.416, 15.255], [1.601, 10.056, 16.425], [1.832, 4.255, 16.686], [5.557, 10.116, 16.369], [5.328, 4.313, 16.477], [1.58, 1.431, 16.403], [1.843, 7.183, 16.658], [5.58, 1.407, 16.348], [5.335, 7.201, 16.572], [3.57, 11.529, 17.726], [3.628, 5.703, 18.058], [7.426, 11.542, 17.827], [7.41, 5.692, 17.736], [1.669, 2.745, 18.971], [1.688, 8.601, 18.897], [5.503, 2.89, 18.823], [5.466, 8.838, 18.872], [7.594, 10.139, 20.17], [7.457, 4.332, 20.244], [3.43, 10.09, 20.306], [3.519, 4.288, 20.42], [7.335, 1.4, 20.275], [7.286, 7.182, 20.029], [3.693, 1.373, 20.175], [3.681, 7.228, 20.29]]}, "structure_relaxed_in_r2scan": {"lattice_angstrom": [[7.693, 0.0, 0.0], [0.0, 11.539, 0.0], [1.551, -0.873, 38.364]], "species": ["Bi", "Bi", "Bi", "Bi", "Bi", "Bi", "Bi", "Bi", "Rh", "Rh", "Rh", "Rh", "Si", "Si", "Si", "Si", "Rh", "Si", "Si", "Rh", "Rh", "Rh", "Rh", "Si", "Si", "Si", "Si", "Si", "Si", "Rh", "Si", "Si", "Si", "Si", "Si", "Si", "Si", "Si", "Si", "Si", "Si", "Si", "Si", "Si", "Si", "Si", "Si", "Si", "Si", "Si", "Si", "Si", "Si", "Si", "Si", "Si", "Si", "Si", "Si", "Si", "Si", "Si", "Si", "Si", "Si", "Si", "Si", "Si", "Si", "Si", "Si", "Si", "Si", "Si", "Si", "Si", "Si", "Si", "Si", "Si", "Si", "Si", "Si", "Si", "Si", "Si", "Si", "Si", "Si", "Si", "Si", "Si", "Si", "Si", "Si", "Si", "Si", "Si", "Si", "Si", "Si", "Si", "Si", "Si", "Si", "Si", "Si", "Si", "Si", "Si", "Si", "Si", "Si", "Si", "Si", "Si", "Si", "Si", "Si", "Si", "Rh", "Si", "Si", "Si", "Si", "Si", "Si", "Si", "Rh", "Rh", "Rh", "Rh", "Rh", "Si", "Si", "Si", "Si", "Rh", "Rh", "Rh", "Rh", "Bi", "Bi", "Bi", "Bi", "Bi", "Bi", "Bi", "Bi", "Rh", "Rh", "Rh", "Rh", "Rh", "Rh", "Rh", "Rh", "Bi", "Bi", "Bi", "Bi", "Bi", "Bi", "Bi", "Bi", "Rh", "Rh", "Rh", "Rh", "Rh", "Rh", "Rh", "Rh"], "cartesian_positions_angstrom": [[3.971, 6.58, -16.789], [0.076, 6.742, -16.799], [3.957, 0.708, -16.74], [0.144, 1.077, -16.646], [5.901, 9.514, -15.952], [5.559, 3.721, -15.876], [2.351, 3.572, -15.812], [1.978, 9.477, -15.629], [4.259, 7.858, -14.38], [7.42, 7.866, -14.311], [4.307, 11.472, -14.11], [0.557, 1.943, -13.926], [5.824, 6.226, -13.587], [5.839, 1.494, -13.342], [1.946, 0.089, -13.26], [1.969, 7.616, -13.264], [5.888, 3.841, -13.156], [5.642, 9.662, -13.224], [1.839, 3.874, -12.995], [3.486, 5.677, -12.738], [0.417, 5.771, -12.618], [0.279, 9.833, -12.53], [3.322, 9.522, -12.422], [7.537, 0.489, -11.976], [3.856, 0.222, -11.738], [4.082, 3.63, -11.727], [7.515, 3.705, -11.547], [6.972, 7.719, -11.64], [4.523, 7.638, -11.616], [1.95, 1.983, -11.524], [3.842, 5.737, -10.324], [0.044, 5.816, -10.256], [7.708, 9.578, -10.253], [3.797, 9.711, -10.18], [3.956, 1.916, -10.148], [7.636, 1.894, -10.085], [5.771, 5.739, -8.95], [1.959, 5.811, -8.898], [5.769, 9.656, -8.913], [1.948, 1.923, -8.852], [1.898, 9.61, -8.83], [5.776, 1.911, -8.7], [5.772, 7.686, -7.566], [1.938, 3.881, -7.525], [1.911, 11.536, -7.485], [5.776, 3.898, -7.465], [1.931, 7.686, -7.471], [5.752, 11.491, -7.435], [3.822, -0.006, -6.107], [3.842, 3.855, -6.125], [3.873, 7.696, -6.139], [0.001, 0.003, -6.11], [0.021, 3.852, -6.13], [-0.019, 7.687, -6.143], [3.846, 1.923, -4.76], [3.846, 5.77, -4.76], [3.846, 9.616, -4.76], [0.0, 1.923, -4.76], [0.0, 5.77, -4.76], [0.0, 9.616, -4.76], [5.77, 9.616, -3.4], [5.77, 1.923, -3.4], [5.77, 5.77, -3.4], [1.923, 9.616, -3.4], [1.923, 1.923, -3.4], [1.923, 5.77, -3.4], [5.77, 11.539, -2.04], [5.77, 3.846, -2.04], [5.77, 7.693, -2.04], [1.923, 11.539, -2.04], [1.923, 3.846, -2.04], [1.923, 7.693, -2.04], [0.0, 7.693, -0.68], [0.0, 0.0, -0.68], [0.0, 3.846, -0.68], [3.846, 7.693, -0.68], [3.846, 0.0, -0.68], [3.846, 3.846, -0.68], [0.0, 9.616, 0.68], [0.0, 1.923, 0.68], [0.0, 5.77, 0.68], [3.846, 9.616, 0.68], [3.846, 1.923, 0.68], [3.846, 5.77, 0.68], [1.923, 5.77, 2.04], [1.923, 9.616, 2.04], [1.923, 1.923, 2.04], [5.77, 5.77, 2.04], [5.77, 9.616, 2.04], [5.77, 1.923, 2.04], [1.923, 7.693, 3.4], [1.923, 11.539, 3.4], [1.923, 3.846, 3.4], [5.77, 7.693, 3.4], [5.77, 11.539, 3.4], [5.77, 3.846, 3.4], [3.846, 3.846, 4.76], [3.846, 7.693, 4.76], [3.846, 0.0, 4.76], [0.0, 3.846, 4.76], [0.0, 7.693, 4.76], [0.0, 0.0, 4.76], [3.839, 5.768, 6.157], [3.834, 9.608, 6.104], [3.835, 1.932, 6.098], [7.671, 5.77, 6.186], [7.699, 9.613, 6.111], [7.701, 1.926, 6.105], [5.759, 1.952, 7.423], [5.757, 9.582, 7.435], [1.927, 9.639, 7.476], [1.928, 1.897, 7.466], [1.916, 5.759, 7.564], [5.747, 5.767, 7.583], [5.717, 11.541, 8.694], [1.894, 11.545, 8.863], [5.723, 7.738, 8.918], [5.718, 3.792, 8.906], [1.822, 7.831, 8.954], [1.817, 3.7, 8.945], [2.984, 5.773, 9.719], [7.535, 0.018, 10.112], [3.956, 0.028, 10.196], [3.796, 8.078, 10.272], [3.795, 3.432, 10.254], [7.59, 8.146, 10.32], [7.582, 3.391, 10.313], [1.571, 5.799, 11.458], [1.888, 11.556, 11.402], [7.302, 9.955, 11.83], [7.291, 1.6, 11.85], [4.056, 9.863, 11.811], [4.076, 1.689, 11.866], [1.829, 9.17, 12.178], [1.827, 2.37, 12.176], [5.656, 3.382, 12.215], [5.655, 8.199, 12.211], [3.351, 7.256, 12.512], [3.349, 4.316, 12.441], [0.191, 4.23, 12.536], [0.185, 7.337, 12.559], [5.566, 11.53, 13.852], [5.455, 5.769, 13.996], [1.137, 11.487, 14.088], [1.832, 5.722, 14.36], [3.57, 2.705, 15.054], [3.587, 8.728, 15.129], [7.421, 3.088, 15.204], [7.427, 8.388, 15.283], [1.57, 10.039, 16.442], [1.826, 4.241, 16.71], [5.603, 10.111, 16.364], [5.311, 4.29, 16.477], [1.538, 1.441, 16.382], [1.824, 7.162, 16.677], [5.609, 1.413, 16.369], [5.354, 7.201, 16.626], [3.572, 11.513, 17.687], [3.624, 5.697, 18.056], [7.427, 11.519, 17.837], [7.407, 5.664, 17.769], [1.663, 2.688, 18.945], [1.682, 8.584, 18.898], [5.505, 2.924, 18.849], [5.462, 8.875, 18.867], [7.619, 10.122, 20.188], [7.535, 4.316, 20.245], [3.41, 10.099, 20.28], [3.433, 4.266, 20.374], [7.311, 1.378, 20.254], [7.252, 7.198, 20.015], [3.713, 1.344, 20.122], [3.717, 7.235, 20.265]]}}, {"contact_face": "(10-10)", "contact_strains_percent": [-1.2, -4.4], "area_angstrom2": 88.8, "formula": "Bi24Rh35Si110", "electron_barrier_eV": 0.67, "hole_barrier_eV": 0.44, "interface_energy_J_per_m2": -0.37, "rough_electron_barriers_at_the_semiconductors_upper_and_lower_faces_from_the_field_in_its_middle_eV": [0.78, 0.57], "k_mesh": [6, 2, 1], "largest_force_eV_per_angstrom": 0.097, "relaxation_settled": true, "thickest_mixed_layer_angstrom": 1.9, "contact_atoms": 59, "contact_atoms_over_3.6_angstrom_from_the_semiconductors": 29, "structure_from_the_learned_potential": {"lattice_angstrom": [[3.846, 3.846, 0.0], [-11.539, 11.539, 0.0], [-0.898, 3.772, 37.555]], "species": ["Bi", "Bi", "Bi", "Bi", "Bi", "Bi", "Bi", "Bi", "Rh", "Rh", "Rh", "Si", "Si", "Si", "Si", "Rh", "Si", "Rh", "Rh", "Si", "Rh", "Si", "Si", "Si", "Rh", "Rh", "Rh", "Si", "Si", "Si", "Si", "Si", "Si", "Si", "Si", "Si", "Si", "Si", "Si", "Si", "Si", "Si", "Si", "Si", "Si", "Si", "Si", "Si", "Si", "Si", "Si", "Si", "Si", "Si", "Si", "Si", "Si", "Si", "Si", "Si", "Si", "Si", "Si", "Si", "Si", "Si", "Si", "Si", "Si", "Si", "Si", "Si", "Si", "Si", "Si", "Si", "Si", "Si", "Si", "Si", "Si", "Si", "Si", "Si", "Si", "Si", "Si", "Si", "Si", "Si", "Si", "Si", "Si", "Si", "Si", "Si", "Si", "Si", "Si", "Si", "Si", "Si", "Si", "Si", "Si", "Si", "Si", "Si", "Si", "Si", "Si", "Si", "Si", "Si", "Si", "Si", "Si", "Si", "Si", "Si", "Si", "Rh", "Si", "Si", "Si", "Rh", "Si", "Rh", "Si", "Rh", "Si", "Si", "Rh", "Rh", "Rh", "Rh", "Rh", "Bi", "Bi", "Bi", "Bi", "Bi", "Bi", "Bi", "Bi", "Rh", "Rh", "Rh", "Rh", "Rh", "Rh", "Rh", "Rh", "Bi", "Bi", "Bi", "Bi", "Bi", "Bi", "Bi", "Bi", "Rh", "Rh", "Rh", "Rh", "Rh", "Rh", "Rh", "Rh"], "cartesian_positions_angstrom": [[-4.244, 7.228, -16.298], [-7.042, 10.059, -16.122], [-1.414, 4.395, -16.056], [-9.952, 12.976, -15.979], [-3.781, 10.4, -15.226], [2.283, 4.601, -15.002], [-6.673, 13.61, -14.969], [-1.036, 7.763, -15.114], [-3.498, 8.09, -13.671], [-6.038, 9.84, -13.444], [-1.72, 5.627, -13.413], [-8.352, 9.659, -13.116], [-4.166, 5.906, -13.149], [-9.994, 12.866, -12.927], [0.66, 5.498, -12.833], [-3.631, 11.273, -12.738], [-1.41, 3.571, -12.338], [-0.673, 1.194, -12.296], [-8.006, 11.803, -12.112], [-5.311, 7.99, -12.101], [0.1, 7.601, -11.924], [-8.349, 14.286, -11.829], [-5.694, 11.602, -11.918], [-2.332, 7.208, -11.677], [0.833, 3.504, -11.654], [-1.958, 9.499, -11.375], [-6.082, 13.746, -11.185], [-4.284, 9.722, -10.867], [-3.569, 5.611, -10.373], [0.151, 5.628, -10.312], [-0.092, 1.939, -10.141], [-7.818, 10.444, -10.056], [-7.838, 12.802, -9.821], [-5.797, 9.719, -9.029], [-5.639, 5.764, -9.012], [-1.77, 5.681, -8.881], [1.768, 1.878, -8.733], [1.893, 5.789, -8.775], [-5.824, 13.531, -8.726], [-5.756, 7.716, -7.664], [-1.892, 7.698, -7.598], [-5.696, 11.531, -7.503], [1.903, 3.847, -7.462], [-1.92, 3.852, -7.43], [-9.694, 11.548, -7.336], [-7.623, 7.692, -6.153], [-7.661, 11.538, -6.128], [-3.873, 3.855, -6.129], [-3.841, 7.7, -6.205], [-11.607, 11.534, -6.055], [-0.002, 3.844, -6.094], [-7.693, 9.616, -4.76], [-7.693, 13.462, -4.76], [-3.846, 5.77, -4.76], [-3.846, 9.616, -4.76], [0.0, 1.923, -4.76], [0.0, 5.77, -4.76], [-5.77, 5.77, -3.4], [-5.77, 9.616, -3.4], [-1.923, 1.923, -3.4], [-1.923, 5.77, -3.4], [-9.616, 9.616, -3.4], [-9.616, 13.462, -3.4], [-5.77, 7.693, -2.04], [-5.77, 11.539, -2.04], [-1.923, 3.846, -2.04], [-1.923, 7.693, -2.04], [-9.616, 11.539, -2.04], [1.923, 3.846, -2.04], [-3.846, 3.846, -0.68], [-3.846, 7.693, -0.68], [-11.539, 11.539, -0.68], [0.0, 3.846, -0.68], [-7.693, 7.693, -0.68], [-7.693, 11.539, -0.68], [-3.846, 5.77, 0.68], [-3.846, 9.616, 0.68], [0.0, 1.923, 0.68], [0.0, 5.77, 0.68], [-7.693, 9.616, 0.68], [-7.693, 13.462, 0.68], [-1.923, 1.923, 2.04], [-1.923, 5.77, 2.04], [-9.616, 9.616, 2.04], [-9.616, 13.462, 2.04], [-5.77, 5.77, 2.04], [-5.77, 9.616, 2.04], [-1.923, 3.846, 3.4], [-1.923, 7.693, 3.4], [-9.616, 11.539, 3.4], [1.923, 3.846, 3.4], [-5.77, 7.693, 3.4], [-5.77, 11.539, 3.4], [-11.539, 11.539, 4.76], [0.0, 3.846, 4.76], [-7.693, 7.693, 4.76], [-7.693, 11.539, 4.76], [-3.846, 3.846, 4.76], [-3.846, 7.693, 4.76], [-0.002, 1.912, 6.143], [-0.034, 5.767, 6.099], [-7.685, 9.64, 6.167], [-7.633, 13.47, 6.14], [-3.844, 5.746, 6.121], [-3.88, 9.621, 6.095], [-1.965, 9.574, 7.411], [1.862, 5.753, 7.465], [-9.566, 13.469, 7.47], [-1.925, 5.689, 7.5], [-5.742, 9.677, 7.528], [-9.578, 9.663, 7.603], [-5.761, 7.649, 8.727], [-1.999, 7.658, 8.78], [1.76, 3.834, 8.828], [-1.854, 3.756, 8.911], [-9.604, 11.631, 8.928], [-5.658, 11.591, 9.0], [-0.076, 7.587, 10.059], [-0.134, 0.672, 10.091], [-3.906, 7.502, 10.127], [-7.434, 7.9, 10.324], [0.001, 3.154, 10.406], [-7.218, 11.666, 10.782], [-0.585, 5.4, 10.966], [-4.522, 9.649, 11.015], [-9.505, 12.412, 11.163], [2.058, 3.294, 11.424], [-7.204, 13.934, 11.442], [-4.336, 5.73, 11.754], [-6.746, 9.523, 11.858], [-1.598, 3.284, 12.129], [-8.885, 10.33, 12.148], [-0.036, 7.29, 12.411], [-2.76, 10.369, 12.432], [-0.638, 1.169, 12.506], [-4.341, 7.965, 12.556], [-2.106, 5.518, 12.742], [-5.146, 10.896, 13.807], [0.744, 5.171, 14.099], [-2.146, 8.085, 14.049], [-8.002, 14.037, 14.0], [-5.608, 7.559, 15.015], [-8.523, 10.513, 15.014], [0.128, 1.903, 15.118], [-2.71, 4.687, 15.289], [-6.099, 9.968, 16.259], [-8.996, 12.978, 16.301], [-0.272, 4.235, 16.574], [-3.222, 7.124, 16.475], [-8.056, 8.076, 16.237], [-10.851, 11.012, 16.435], [-2.23, 2.345, 16.531], [-5.13, 5.203, 16.473], [-3.746, 9.535, 17.613], [-6.613, 12.367, 17.542], [2.164, 3.798, 17.762], [-0.813, 6.653, 17.788], [-7.07, 9.045, 18.693], [-9.922, 12.033, 18.812], [-1.27, 3.302, 18.983], [-4.14, 6.143, 18.902], [-7.557, 11.462, 20.062], [1.173, 2.841, 20.184], [-1.735, 5.726, 20.255], [-4.664, 8.549, 20.077], [-9.496, 9.54, 19.872], [-0.723, 0.868, 20.265], [-3.71, 3.801, 20.263], [-6.619, 6.656, 19.97]]}, "structure_relaxed_in_r2scan": {"lattice_angstrom": [[3.846, 3.846, 0.0], [-11.539, 11.539, 0.0], [-0.888, 3.803, 37.5]], "species": ["Bi", "Bi", "Bi", "Bi", "Bi", "Bi", "Bi", "Bi", "Rh", "Rh", "Rh", "Si", "Si", "Si", "Si", "Rh", "Si", "Rh", "Rh", "Si", "Rh", "Si", "Si", "Si", "Rh", "Rh", "Rh", "Si", "Si", "Si", "Si", "Si", "Si", "Si", "Si", "Si", "Si", "Si", "Si", "Si", "Si", "Si", "Si", "Si", "Si", "Si", "Si", "Si", "Si", "Si", "Si", "Si", "Si", "Si", "Si", "Si", "Si", "Si", "Si", "Si", "Si", "Si", "Si", "Si", "Si", "Si", "Si", "Si", "Si", "Si", "Si", "Si", "Si", "Si", "Si", "Si", "Si", "Si", "Si", "Si", "Si", "Si", "Si", "Si", "Si", "Si", "Si", "Si", "Si", "Si", "Si", "Si", "Si", "Si", "Si", "Si", "Si", "Si", "Si", "Si", "Si", "Si", "Si", "Si", "Si", "Si", "Si", "Si", "Si", "Si", "Si", "Si", "Si", "Si", "Si", "Si", "Si", "Si", "Si", "Si", "Si", "Rh", "Si", "Si", "Si", "Rh", "Si", "Rh", "Si", "Rh", "Si", "Si", "Rh", "Rh", "Rh", "Rh", "Rh", "Bi", "Bi", "Bi", "Bi", "Bi", "Bi", "Bi", "Bi", "Rh", "Rh", "Rh", "Rh", "Rh", "Rh", "Rh", "Rh", "Bi", "Bi", "Bi", "Bi", "Bi", "Bi", "Bi", "Bi", "Rh", "Rh", "Rh", "Rh", "Rh", "Rh", "Rh", "Rh"], "cartesian_positions_angstrom": [[-4.182, 7.266, -16.313], [-7.032, 10.02, -16.096], [-1.406, 4.373, -15.989], [-9.941, 12.957, -15.946], [-3.814, 10.384, -15.149], [2.247, 4.545, -14.978], [-6.625, 13.565, -14.936], [-1.017, 7.744, -15.079], [-3.451, 8.063, -13.683], [-5.972, 9.771, -13.396], [-1.647, 5.632, -13.349], [-8.307, 9.615, -13.128], [-4.127, 5.87, -13.152], [-10.022, 12.799, -12.954], [0.715, 5.526, -12.778], [-3.616, 11.254, -12.628], [-1.42, 3.568, -12.234], [-0.681, 1.149, -12.259], [-7.979, 11.802, -12.139], [-5.24, 7.952, -12.079], [0.108, 7.587, -11.855], [-8.311, 14.222, -11.958], [-5.7, 11.555, -11.885], [-2.326, 7.194, -11.648], [0.807, 3.495, -11.637], [-1.905, 9.476, -11.34], [-6.036, 13.732, -11.214], [-4.215, 9.651, -10.798], [-3.573, 5.598, -10.32], [0.13, 5.619, -10.291], [-0.139, 1.93, -10.132], [-7.827, 10.489, -10.023], [-7.814, 12.837, -9.845], [-5.797, 9.733, -9.009], [-5.642, 5.762, -8.968], [-1.77, 5.69, -8.842], [1.767, 1.914, -8.79], [1.865, 5.783, -8.756], [-5.817, 13.521, -8.739], [-5.779, 7.727, -7.642], [-1.902, 7.7, -7.567], [-5.712, 11.547, -7.49], [1.902, 3.841, -7.456], [-1.928, 3.843, -7.412], [-9.69, 11.563, -7.383], [-7.644, 7.694, -6.142], [-7.678, 11.544, -6.134], [-3.876, 3.855, -6.114], [-3.856, 7.697, -6.195], [-11.592, 11.538, -6.066], [-0.002, 3.841, -6.09], [-7.693, 9.616, -4.76], [-7.693, 13.462, -4.76], [-3.846, 5.77, -4.76], [-3.846, 9.616, -4.76], [0.0, 1.923, -4.76], [0.0, 5.77, -4.76], [-5.77, 5.77, -3.4], [-5.77, 9.616, -3.4], [-1.923, 1.923, -3.4], [-1.923, 5.77, -3.4], [-9.616, 9.616, -3.4], [-9.616, 13.462, -3.4], [-5.77, 7.693, -2.04], [-5.77, 11.539, -2.04], [-1.923, 3.846, -2.04], [-1.923, 7.693, -2.04], [-9.616, 11.539, -2.04], [1.923, 3.846, -2.04], [-3.846, 3.846, -0.68], [-3.846, 7.693, -0.68], [-11.539, 11.539, -0.68], [0.0, 3.846, -0.68], [-7.693, 7.693, -0.68], [-7.693, 11.539, -0.68], [-3.846, 5.77, 0.68], [-3.846, 9.616, 0.68], [0.0, 1.923, 0.68], [0.0, 5.77, 0.68], [-7.693, 9.616, 0.68], [-7.693, 13.462, 0.68], [-1.923, 1.923, 2.04], [-1.923, 5.77, 2.04], [-9.616, 9.616, 2.04], [-9.616, 13.462, 2.04], [-5.77, 5.77, 2.04], [-5.77, 9.616, 2.04], [-1.923, 3.846, 3.4], [-1.923, 7.693, 3.4], [-9.616, 11.539, 3.4], [1.923, 3.846, 3.4], [-5.77, 7.693, 3.4], [-5.77, 11.539, 3.4], [-11.539, 11.539, 4.76], [0.0, 3.846, 4.76], [-7.693, 7.693, 4.76], [-7.693, 11.539, 4.76], [-3.846, 3.846, 4.76], [-3.846, 7.693, 4.76], [-0.011, 1.911, 6.144], [-0.038, 5.77, 6.091], [-7.693, 9.636, 6.16], [-7.644, 13.467, 6.137], [-3.85, 5.75, 6.115], [-3.887, 9.617, 6.094], [-1.966, 9.561, 7.406], [1.85, 5.753, 7.463], [-9.57, 13.472, 7.471], [-1.933, 5.682, 7.483], [-5.756, 9.665, 7.52], [-9.584, 9.644, 7.598], [-5.778, 7.641, 8.714], [-1.988, 7.642, 8.783], [1.712, 3.834, 8.821], [-1.848, 3.765, 8.891], [-9.7, 11.615, 8.916], [-5.66, 11.573, 9.001], [-0.061, 7.65, 10.064], [-0.149, 0.731, 10.075], [-3.915, 7.528, 10.09], [-7.414, 7.88, 10.343], [-0.04, 3.187, 10.408], [-7.162, 11.643, 10.847], [-0.583, 5.421, 11.033], [-4.521, 9.65, 11.079], [-9.46, 12.353, 11.148], [2.08, 3.263, 11.304], [-7.191, 13.93, 11.432], [-4.293, 5.72, 11.696], [-6.731, 9.448, 11.911], [-1.579, 3.288, 12.173], [-8.864, 10.287, 12.13], [-0.018, 7.3, 12.419], [-2.796, 10.401, 12.473], [-0.669, 1.136, 12.493], [-4.29, 7.903, 12.538], [-2.107, 5.546, 12.785], [-5.137, 11.04, 13.822], [0.693, 5.125, 14.102], [-2.086, 8.164, 14.047], [-8.005, 14.092, 13.979], [-5.605, 7.578, 14.998], [-8.487, 10.545, 15.03], [0.116, 1.896, 15.121], [-2.697, 4.681, 15.318], [-6.064, 9.984, 16.219], [-9.01, 13.044, 16.266], [-0.277, 4.231, 16.643], [-3.18, 7.138, 16.358], [-8.023, 8.095, 16.295], [-10.807, 10.997, 16.422], [-2.24, 2.34, 16.487], [-5.103, 5.23, 16.557], [-3.759, 9.515, 17.59], [-6.641, 12.34, 17.539], [2.202, 3.832, 17.76], [-0.799, 6.658, 17.786], [-7.036, 9.055, 18.687], [-9.886, 12.066, 18.78], [-1.293, 3.275, 18.986], [-4.031, 6.246, 18.872], [-7.534, 11.43, 20.111], [1.189, 2.857, 20.136], [-1.684, 5.721, 20.284], [-4.666, 8.6, 20.108], [-9.506, 9.578, 19.803], [-0.677, 0.847, 20.266], [-3.763, 3.898, 20.199], [-6.532, 6.607, 19.881]]}}], "notes_on_the_results": {"notes": ["in all of its cells the two crystals have mixed, so the interface isn't abrupt: the barrier there is that of the mixed layer found, and not of the contact's own crystal and face, and the interface energy includes the heat of that reaction, as far as this thin cell and short search let it go", "the search could add or remove atoms at the chemical potentials given, as if from a reservoir, and the interface energy includes what that gained; had the two crystals been their only source, with pure elements left over, the same cells would give −0.32 J/m², or less if those elements reacted in turn"]}, "run_times": ["structure search with the learned potential PET-MAD, 3 runs (169 to 191 atoms): 455 to 1,056 s each on 16 vCPUs (AMD EPYC, Intel Xeon).", "r²SCAN relaxation in our DFT code, 2 runs (169 to 173 atoms): 146 to 692 s each on 16 vCPUs (AMD EPYC).", "r²SCAN single point in our DFT code (173 atoms): 1,040 s on 16 vCPUs (Intel Xeon).", "r²SCAN single point in our DFT code (169 atoms): 178 s on 16 vCPUs (AMD EPYC)."]}